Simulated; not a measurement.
{"formula": "AcAlNpO6", "space_group": "P312", "property": "electric field gradients and quadrupole couplings", "method": {"name": "r²SCAN+U (U = 1 eV on Np)", "program": "dft", "known_error": "In our tests on 74 crystals, none a known magnet or with a U, 83 quadrupole couplings lay typically 10% from the measured ones, but small ones can be far off, and in four salts with nearly degenerate d orbitals Fe's Mössbauer splittings were mostly 1.6 to 3 times too large."}, "notes": ["The gradients are for atoms at rest. Vzz is the tensor's principal value of largest size. A coupling is the size of eQVzz/h, for the isotope's tabulated quadrupole moment Q (Stone, IAEA, INDC(NDS)-0833, 2021).", "Spin–orbit coupling is left out, which can move the gradients at and beside Np. In our tests it moved some heavy elements' by next to nothing, and Bi's in Bi₂Se₃ by over half.", "We haven't compared a gradient at Ac with measurement, so the known error doesn't cover it.", "The gradients are those of the magnetic state, whose order, uneven filling of the orbitals or slight distortion can give a site a gradient or an asymmetry that the structure's symmetry forbids. Where it makes a site's atoms differ, the largest is given. An NQR line leaves out the hyperfine field of that order, which would split it.", "The remaining notes are on the crystal's structure and ground state.", "The ground state's moments on neptunium are the spins alone, without the orbital moments that spin–orbit coupling brings. The real moments on neptunium, and their order, may be quite different, or they may vanish.", "With spin–orbit coupling a gap in r²SCAN+U is usually too narrow, so it needn't be nearer the real one than the gap without.", "r²SCAN+U can choose the wrong magnetic order, or give one to a crystal that really has none."], "caution": "The crystal's structure or ground state is in some doubt; see the notes after the results.", "values": {"sites": {"Al": {"Vzz_1e21_V_per_m2": -0.22, "asymmetry": 0.0, "Vzz_axis": "along c", "isotope": "27Al", "quadrupole_coupling_size_MHz": 0.765, "highest_NQR_line_MHz": 0.23}, "Ac": {"Vzz_1e21_V_per_m2": -27.8, "asymmetry": 0.0}, "Np": {"Vzz_1e21_V_per_m2": null}, "O": {"Vzz_1e21_V_per_m2": -2.24, "asymmetry": 0.79, "isotope": "17O", "quadrupole_coupling_size_MHz": 1.38, "highest_NQR_line_MHz": 0.379}}}, "structure": {"cell": {"a": 5.278, "c": 5.418}, "sites": [["Al", "1a", 0, 0, 0], ["Ac", "1d", "1/3", "2/3", 0.5], ["Np", "1e", "2/3", "1/3", 0], ["O", "6l", 0.3143, 0.0279, 0.2022]], "relaxed_in": "r²SCAN+U (U = 1 eV on Np)", "starting_structure": "a calculated one from the Alexandria database"}, "ground_state": {"method": "r²SCAN+U", "program": "dft", "energy_above_hull_meV_per_atom": 19, "magnetic_order": "ferromagnetic", "kind_of_order_is_decided_in_this_method": false}, "notes_on_the_results": {"notes": ["In 10²¹ V/m², Vzz comes out as +33.7 (asymmetry 0.00) at Np. That isn't given as a value, since the f shell may be partly filled, and this calculation can't be relied on for which of its orbitals are filled.", "By Löwdin's projections, Al's p orbital along the axis of Vzz holds 0.43 electrons, and the two across it 0.42 each on average. These counts move charge from anions to cations, so they compare only between sites with like neighbours, and to about 0.03 electron. In our tests an imbalance of under 0.2 electron followed the gradient poorly.", "The remaining notes are on the crystal's structure and ground state.", "The magnetic order is undecided, since the lowest states are too close to rank with confidence.", "The gap depends on the order: in r²SCAN+U and on the same k-points, another state, with opposed spins and no net moment, has a gap that is 0.09 eV wider.", "The electrons with a U may settle in several states, and this is the lowest that a search found in this cell."]}, "run_times": {"this_property": ["r²SCAN+U single point with electric field gradients (9 atoms, 392 k-points, spin-polarised): 81 s on 4 vCPUs (Intel Xeon).", "r²SCAN+U single point (9 atoms, 392 k-points, spin-polarised): 89 s on 4 vCPUs (Intel Xeon).", "Together these used 11 vCPU-minutes."]}}